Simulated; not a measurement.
{"formula": "BaLa2Mg", "space_group": "P4mm", "property": "magnetic ground state among collinear orders", "method": {"name": "r²SCAN", "program": "dft", "known_error": "On metals with no moment on V to Ni or in an f shell in our tests, it told rightly whether a magnet has a net moment or is an antiferromagnet in 4 of 7, gave moments to 7 of 18 that have no magnetic order, and made weak magnets' moments several times too large. Its competing phases and elements may have used any of our builds. Put on one zero, their energies agreed within 0.13 meV per atom in nine of ten, but about one magnetic run in fifty ended in another state."}, "notes": ["The moments are spins alone, and a site's is that within a sphere whose radius is about 0.4 of its atom's shortest bond.", "A label such as La1 counts that element's sites, in the structure's order.", "The polarisation is averaged over about 0.1 eV.", "r²SCAN can give a metal moments that are too large, or that the real one lacks, and can choose the wrong order."], "caution": "Some of these results are doubtful; see the notes after them.", "structure": {"cell": {"a": 4.007, "c": 10.041}, "sites": [["Ba", "1a", 0, 0, 0], ["La", "1a", 0, 0, 0.4379], ["La", "1b", 0.5, 0.5, 0.6688], ["Mg", "1b", 0.5, 0.5, 0.2461]], "relaxed_in": "r²SCAN", "starting_structure": "a calculated one from the Alexandria database"}, "values": {"magnetic_order": "ferromagnetic", "kind_of_order_is_decided_in_this_method": true, "net_moment_μB_per_formula_unit": 0.84, "magnetisation_T": 0.061, "site_moments_μB": {"La1": 0.12, "La2": 0.4, "Mg": -0.06}, "spin_polarisation_at_fermi_level_percent": 3, "list_of_orders": [{"order": "parallel spins", "energy_meV_per_magnetic_atom": 0}, {"order": "spins opposed in none of the La2–La2 pairs at 4.01 Å and all of the La1–La2 pairs at 8.23 Å", "energy_meV_per_magnetic_atom": 13.7}, {"order": "spins opposed in 1/4 of the La2–La2 pairs at 4.01 Å and none of the La1–La2 pairs at 8.23 Å (0.2 μB on only 3/4 of the La)", "energy_meV_per_magnetic_atom": 30}]}, "ground_state": {"method": "r²SCAN", "program": "dft", "energy_above_hull_meV_per_atom": 79}, "notes_on_the_results": {"notes": ["By their coarse meshes of k-points, the list's energies can be several meV off.", "This is the lowest state found from eight collinear starts. The list's distances and energies, per magnetic atom, are from rougher runs with fewer k-points, on the structure relaxed from parallel spins. With the two compared states relaxed and with the full k-points, the best other state lies 11.1 meV per magnetic atom higher. The list leaves out the state without moments, which lies at +44. The atoms that count as magnetic here are half of the La."]}}